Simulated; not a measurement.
{"formula": "Nb3Se2", "space_group": "I4/mmm", "property": "one free layer's structure and bands, and the energy to peel it off the crystal", "method": {"name": "r²SCAN+rVV10", "program": "dft", "known_error": "In our tests its exfoliation energies lay within the wide scatter of measurements for three crystals and 35% under the one measurement for a fourth, and of gapless layers only graphene has been compared, whose work function it put 0.3 eV too low."}, "notes": ["The layer's values leave out spin–orbit coupling.", "The shortest contact between the crystal's layers is Se–Se.", "The layer was relaxed with about 14 Å of vacuum between its images, keeping its symmetry, and wasn't tested for distortions or unstable vibrations. Its cell is converged to about 0.3% by its stress, with any steps made between relaxations in fixed cells.", "The space group and the ground state are the bulk crystal's, as are the sizes of the errors in the later notes, though their warnings about the method hold for the layer too."], "structure": {"free_layer": {"layer_group_in_its_standard_setting": "p4/mmm", "cell": {"a": 3.401, "b": 3.401, "gamma": 90.0}, "columns": ["element", "x", "y", "height_Å"], "atoms": [["Nb", 0.5, 0.5, -1.569], ["Nb", 0.0, 0.0, 0.0], ["Nb", 0.5, 0.5, 1.569], ["Se", 0.0, 0.0, -2.78], ["Se", 0.0, 0.0, 2.78]], "relaxed_in": "r²SCAN+rVV10"}, "bulk_crystal": {"cell": {"a": 3.401, "c": 16.912}, "sites": [["Nb", "2a", 0, 0, 0], ["Nb", "4e", 0, 0, 0.4067], ["Se", "4e", 0, 0, 0.1642]], "relaxed_in": "r²SCAN+rVV10", "starting_structure": "a calculated one from the Open Quantum Materials Database"}}, "values": {"exfoliation_energy_meV_per_Å2": 29.5, "exfoliation_energy_meV_per_atom": 68, "layer_band_gap_eV": 0.0, "layer_states_at_fermi_level_per_eV_per_atom": 0.33, "layer_work_function_eV": 4.05, "layer_magnetic_order": "none", "layer_thickness_between_outermost_nuclei_Å": 5.56, "layer_strain_when_freed_percent": 0.0, "layer_spacing_in_the_crystal_Å": 8.46, "shortest_contact_between_layers_Å": 3.77}, "ground_state": {"method": "r²SCAN+rVV10", "program": "dft", "energy_above_hull_meV_per_atom": 22, "magnetic_order": "none"}, "run_times": {"this_property": ["r²SCAN+rVV10 single point, 5 runs (5 atoms): from 11 s (256 k-points, cell with vacuum) to 33 s (2,048 k-points) on 4 vCPUs (AMD EPYC), summing to 96 s.", "r²SCAN+rVV10 single point (5 atoms, 2,048 k-points): 15 s on 16 vCPUs (AMD EPYC).", "r²SCAN+rVV10 relaxation in a fixed cell, 2 runs (5 atoms, 256 k-points, cell with vacuum): 7 s (6 steps) and 7 s (4 steps) on 16 vCPUs (AMD EPYC).", "r²SCAN+rVV10 single point with band energies (5 atoms, 256 k-points, bands at 120 k-points, cell with vacuum): 5 s on 16 vCPUs (AMD EPYC).", "Together these used 15 vCPU-minutes."]}}